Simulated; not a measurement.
{"formula": "CuMnFeS4", "space_group": "P4_122", "property": "electric field gradients and quadrupole couplings", "method": {"name": "r²SCAN", "program": "dft", "known_error": "In our tests on 74 crystals, none a known magnet or with a U, 83 quadrupole couplings lay typically 10% from the measured ones, but small ones can be far off, and in four salts with nearly degenerate d orbitals Fe's Mössbauer splittings were mostly 1.6 to 3 times too large."}, "notes": ["The gradients are for atoms at rest. Vzz is the tensor's principal value of largest size. A coupling is the size of eQVzz/h, for the isotope's tabulated quadrupole moment Q (Stone, IAEA, INDC(NDS)-0833, 2021). A site's number counts its element's sites in the structure's order.", "The gradients are those of the magnetic state, whose order, uneven filling of the orbitals or slight distortion can give a site a gradient or an asymmetry that the structure's symmetry forbids. Where it makes a site's atoms differ, the largest is given. An NQR line leaves out the hyperfine field of that order, which would split it.", "The remaining notes are on the crystal's structure and ground state.", "r²SCAN can give a metal moments that are too large, or that the real one lacks, and can choose the wrong order."], "caution": "Some of these results are doubtful; see the notes after them.", "values": {"sites": {"Cu": {"Vzz_1e21_V_per_m2": 0.42, "asymmetry": 0.86, "Vzz_axis": "at 45° to its shortest bond (to S)", "isotope": "63Cu", "quadrupole_coupling_size_MHz": 2.24, "highest_NQR_line_MHz": 1.25}, "Mn": {"Vzz_1e21_V_per_m2": 0.33, "asymmetry": 0.01, "isotope": "55Mn", "quadrupole_coupling_size_MHz": 2.61, "highest_NQR_line_MHz": 0.782}, "Fe": {"Vzz_1e21_V_per_m2": -0.36, "asymmetry": 0.36}, "S1": {"Vzz_1e21_V_per_m2": -3.05, "asymmetry": 0.1, "isotope": "33S", "quadrupole_coupling_size_MHz": 5.11, "highest_NQR_line_MHz": 2.56}, "S2": {"Vzz_1e21_V_per_m2": 3.24, "asymmetry": 0.55, "isotope": "33S", "quadrupole_coupling_size_MHz": 5.43, "highest_NQR_line_MHz": 2.85}}}, "structure": {"cell": {"a": 6.967, "c": 9.844}, "sites": [["Cu", "4c", 0.2452, 0.2452, 0.375], ["Mn", "4a", 0, 0.2499, 0], ["Fe", "4b", 0.5, 0.2572, 0], ["S", "8d", 0.0147, 0.2461, 0.7613], ["S", "8d", 0.2445, 0.4854, 0.9978]], "relaxed_in": "r²SCAN", "starting_structure": "a calculated one from the Open Quantum Materials Database"}, "ground_state": {"method": "r²SCAN", "program": "dft", "energy_above_hull_meV_per_atom": 46, "magnetic_order": "antiferromagnetic", "kind_of_order_is_decided_in_this_method": false}, "notes_on_the_results": {"notes": ["By Löwdin's projections, Cu's d orbitals hold 9.68 electrons, and dxy + dx²−y² − (dxz + dyz)/2 − dz² is +0.01, with z along the axis of Vzz. These counts move charge from anions to cations, so they compare only between sites with like neighbours, and to about 0.03 electron. A positive imbalance makes Vzz more positive, but uneven p orbitals, which aren't counted, often outweigh it.", "At Mn, Fe, S1 and S2, a coarser mesh of k-points may change the gradient by up to a quarter, or by 0.04 × 10²¹ V/m² where it is small.", "Where the asymmetry is near 1, Vzz's sign and axis say little.", "The remaining notes are on the crystal's structure and ground state.", "The magnetic order is undecided, since the lowest states are too close to rank with confidence.", "The ground state's bands, in r²SCAN, touch or overlap only slightly, and that functional can close a real gap."]}, "run_times": {"this_property": ["r²SCAN single point with electric field gradients, 2 runs (28 atoms, spin-polarised): 2.7 min (108 k-points) and 3.9 min (216 k-points) on 16 vCPUs (AMD EPYC).", "r²SCAN single point (28 atoms, 245 k-points, spin-polarised): 4.9 min on 16 vCPUs (AMD EPYC).", "Together these used 3.1 vCPU-hours."]}}